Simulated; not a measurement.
{"formula": "Ag8SiS6", "space_group": "Pna2_1", "property": "relaxed structure and ground state", "method": {"name": "r²SCAN", "program": "VASP 6.6.1", "in_general": "The crystal is relaxed with density functional theory in VASP, a plane-wave PAW code, using r²SCAN, a meta-GGA functional, with spin. DFT starts from a learned potential's guess (PET-MAD or PET-OMat) where that lies near the starting structure, and from the starting structure too where the guess goes far. A few collinear magnetic orders are tried wherever a moment survives, and the relaxation keeps the starting symmetry unless such an order lowers it. All this is at 0 K, for perfectly ordered crystals, without zero-point energy, spin–orbit coupling, a Hubbard U or long-range dispersion forces. VASP gives the energies, forces and stresses, and our own optimiser moves the atoms and the cell, with the stress corrected for the finite cutoff."}, "structure": {"cell": {"a": 15.077, "b": 7.451, "c": 10.579}, "sites": [["Ag", "4a", 0.0113, 0.0157, 0], ["Ag", "4a", 0.0617, 0.2335, 0.2248], ["Ag", "4a", 0.0692, 0.5741, 0.9052], ["Ag", "4a", 0.0888, 0.6091, 0.5797], ["Ag", "4a", 0.1322, 0.269, 0.7559], ["Ag", "4a", 0.2237, 1.0039, 0.9691], ["Ag", "4a", 0.2321, 0.8775, 0.5754], ["Ag", "4a", 0.2405, 0.6315, 0.7892], ["Si", "4a", 0.1235, 0.7324, 0.2371], ["S", "4a", 0.0078, 0.7272, 0.1209], ["S", "4a", 0.1137, 0.8273, 0.7541], ["S", "4a", 0.1216, 0.5026, 0.3583], ["S", "4a", 0.1192, 0.2696, -0.0072], ["S", "4a", 0.1281, 0.9645, 0.3572], ["S", "4a", 0.2361, 0.7291, 0.116]], "relaxed_in": "r²SCAN", "starting_structure": "a measured one from the Crystallography Open Database", "before_relaxation": {"space_group": "Pna2_1", "cell": {"a": 15.024, "b": 7.428, "c": 10.533}, "sites": [["Ag", "4a", 0.0158, 0.0078, 0], ["Ag", "4a", 0.0637, 0.2269, 0.2363], ["Ag", "4a", 0.0714, 0.5629, 0.9174], ["Ag", "4a", 0.0784, 0.5937, 0.5898], ["Ag", "4a", 0.1269, 0.2193, 0.7771], ["Ag", "4a", 0.2237, 0.9933, 0.9751], ["Ag", "4a", 0.2279, 0.8862, 0.5801], ["Ag", "4a", 0.2399, 0.6138, 0.7905], ["Si", "4a", 0.1235, 0.7294, 0.2498], ["S", "4a", 0.01, 0.7291, 0.1302], ["S", "4a", 0.114, 0.811, 0.7609], ["S", "4a", 0.1222, 0.4943, 0.3654], ["S", "4a", 0.1227, 0.2663, 0.0009], ["S", "4a", 0.1277, 0.9569, 0.3667], ["S", "4a", 0.2358, 0.7335, 0.1281]]}}, "values": {"volume_Å3_per_atom": 19.81, "density_g_per_cm3": 6.06, "formation_energy_eV_per_atom": -0.297, "cohesive_energy_eV_per_atom": 3.31, "band_gap_eV": 1.08, "least_direct_gap_eV": 1.08, "magnetic_order": "none"}, "measured": ["Measured at an unlisted temperature: a = 15.024 Å, b = 7.428 Å and c = 10.533 Å (Zeitschrift für Naturforschung B 32, 373, 1977; COD 7209375). The relaxed volume is 1.1% larger. In the measured cell, the relaxed fractional coordinates put the farthest atom 0.40 Å from its measured place. One Ag atom's 2 nearest Ag in the measured crystal lie at a mean of 3.09 Å, and in the relaxed one the same atoms lie at a mean of 3.26 Å. Either the calculation or the measurement may be at fault, since published coordinates are often much less sure than the cell."], "notes_on_the_results": {"notes": ["Relaxed Ag₈SiS₆: space group Pna2_1, 60 atoms in the primitive cell, 19.81 Å³ per atom, 6.06 g/cm³", "Neighbours: Ag1 has 4 S (2 at 2.50, 1 at 2.59 and 1 at 3.33 Å) and 3 Ag (1 at 2.98, 1 at 3.22 and 1 at 3.29 Å) [AgS₄, with angles of 87 to 133°; 1 more S at 3.49 Å]. Ag2 has 4 S at 2.61 to 2.70 Å and 4 Ag (2 at 2.98, 1 at 3.10 and 1 at 3.15 Å) [AgS₄ tetrahedron, angles 99 to 117°]. Ag3 and Ag7 have 4 S at 2.54 to 2.97 Å and 3 Ag at 2.89 to 3.10 Å [AgS₄, with angles of 84 to 143°; more S from 3.56 Å]. Ag4 has 3 S (1 at 2.49, 1 at 2.52 and 1 at 2.93 Å, the nearest two 150° apart) and 7 Ag at 2.94 to 3.31 Å [1 more S at 3.39 Å]. Ag5 has 4 S (3 at 2.49 to 2.55 and 1 at 3.30 Å) and 4 Ag at 2.93 to 3.30 Å. Ag6 has 4 S (3 at 2.54 to 2.61 and 1 at 3.11 Å) and 5 Ag at 3.08 to 3.37 Å. Ag8 has 2 S at 2.43 and 2.45 Å (170° apart) and 5 Ag at 2.89 to 3.19 Å. Si has 4 S (2 at 2.13, 1 at 2.14 and 1 at 2.15 Å) [SiS₄ tetrahedron]. S1 and S5 have 1 Si at 2.13 to 2.15 Å and 4 Ag at 2.45 to 2.93 Å. S2 has 8 Ag (5 at 2.43 to 2.70 and 3 at 3.11 to 3.33 Å). S3 has 1 Si at 2.14 Å and 4 Ag (1 at 2.52, 2 at 2.61 and 1 at 2.97 Å). S4 has 6 Ag at 2.50 to 2.62 Å. S6 has 1 Si at 2.13 Å and 3 Ag (1 at 2.49, 1 at 2.58 and 1 at 2.70 Å). The shortest Ag–Si distance is 3.65 Å.", "DFT ends in this structure both from the starting structure and from a learned potential's guess.", "Formation energy: −0.297 eV per atom, from fcc Ag (space group Fm-3m), Si (space group Fd-3m) and orthorhombic S₈ (space group Fddd).", "Magnetism: no moments survive from a start with parallel spins.", "Band gap (r²SCAN): 1.08 eV, direct, at Γ."]}, "run_times": {"this_calculation": ["The learned potential PET-MAD, first guess at the structure, which DFT may not use (60 atoms): 17 s on 4 vCPUs (Intel Xeon).", "VASP, r²SCAN single point, 3 runs (60 atoms): from 22 min (4 k-points, spin-polarised, light settings) to 41 min (16 k-points) on 16 vCPUs, summing to 89 min.", "The learned potential PET-OMat, finite-difference Hessian to precondition DFT's relaxation, 2 runs (60 atoms): 28 to 32 s each on 4 vCPUs (AMD EPYC).", "VASP, r²SCAN relaxation, 2 runs (60 atoms, 4 k-points): 54 min (4 steps) and 2.1 h (9 steps) on 16 vCPUs.", "VASP, r²SCAN single point with band energies (60 atoms, 12 k-points, bands at 39 k-points): 1.8 h on 16 vCPUs (AMD EPYC).", "Together these used 101 vCPU-hours."]}}